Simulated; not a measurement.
{"what": "the N 1s XPS line, atom by atom", "series": ["the N 1s line in this stack, by the atom's bonds and depth, with typical atoms of the commonest and the most unlike bondings", "the N 1s line of N in each bonding at an interface, from that of the TiN electrode there, by the stack"], "stack": "amorphous Al₂O₃ between TiN(001) electrodes with 5.2 more O per nm²", "model": "The clean cell has 312 atoms and an area of 116 Å², with sides of 10.8 and 10.8 Å. It repeats the electrode and the oxide with no vacuum, so it's a shorted capacitor with two interfaces, whose outer planes of metal are 18.9 Å apart. The electrode is 5 atomic planes of rock-salt TiN(001). It has r²SCAN's lattice. The oxide has 6 O atoms beyond its formula for each interface. So thin a glass lies partly in layers along the electrodes. The learned potential PET-MAD melted the oxide and cooled it over 19 ps to its bulk's density, with springs that kept the electrode whole and the layers from mixing. r²SCAN took the lowest of 3 such stacks, tried 14 local disturbances on it (none of the last round lowered it by over 0.06 eV), and relaxed its atoms and period. It is one model, and a real interface has many structures. A barrier comes from a straight line through the oxide's inner potentials, extended towards the metal, though in a glass they can bend. ", "method": "XPS binding energies by ΔSCF in VASP 6.6.1, with plane waves to 420 eV and PAW potentials, in the meta-GGA r²SCAN, the meta-GGA LAK and the GGA PBEsol, each self-consistent. A binding energy is the total energy with one core electron taken from one atom, less the ground state's, with the atoms held. The valence electrons relax about the hole. The hole is spherical and has no spin, and the other core electrons are frozen, so there are no multiplets, spin–orbit splittings, satellites or widths. The structures were relaxed beforehand in our DFT code's r²SCAN. The runs have the one k-point (¼, ¼, 0), 0.2 eV of Gaussian smearing and no spin. The electron goes to the Fermi level, so the cell stays neutral. The hole's periodic images are removed by this study's own model of a Gaussian charge between grounded plates, with the oxide's calculated optical permittivity. The metal's electrons screen the hole, partly on its own atom, whose gain is counted in the bands within about 1 eV of the Fermi level. Holes are made only in the metal and within about 5.5 Å of it, since in so small a cell a further one and its images can pull the oxide's conduction band down to the Fermi level. The PAW files are Al_GW, N, O and Ti_sv. Where mixing didn't settle, a run went on by direct minimisation, and any error from FEXCP is that first try's.", "known_errors": "Against measurements, this study's HSE06 values (r²SCAN's at metals) were off on average by 0.32 eV (28.4%) in 55 shifts of atoms at interfaces or defects (with the right sign in 50 of the 51 of 0.3 eV or more), 0.33 eV (12.1%) in 16 shifts between layers (with the right sign in 16 of the 16 of 0.3 eV or more) and 0.42 eV (42% of a typical shift of 1 eV) in 38 lines counted from another element's or from a metal's Fermi level. Our marks are 25% with nine right signs in ten for each of the first two groups, and 0.5 eV for the third. By those, the first misses. Without GeO₂'s values, whose miss led us to change Ge's PAW file, the first group was 0.29 eV (26.6%) off, and the first misses. 49 more measured values have no calculated one. A measured peak's assignment to a bonding is itself often inferred, and some were measured on another shell, as Ga's and Ge's 3d. As a test of the frozen core, HSE06's shifts between gas molecules were set against all-electron ΔSCF in PySCF: N 1s was, on average over 5 shifts, 0.07 eV (2%) off. The oxide's binding energies include this model's interface dipole, and are probably too high: against 18 measurements, such stacks' barriers for electrons in our DFT code's HSE06 were 0.8 eV off on average (25%) with oxidised interfaces and 1.3 eV (42%) with stoichiometric ones, mostly too low. In r²SCAN, in two stacks on Ru, a 4 × 4 mesh of k-points lowered the metal's line by 0.12 to 0.13 eV, which can be most of a metal atom's shift, and six of the oxide's by up to 0.06 eV (6% of a shift of 1 eV). In four stacks, twice the area moved eight of the oxide's lines by −0.07 to +0.12 eV. It raised most those whose hole draws part of an electron into the oxide, as happens where the barrier is low. ", "conventions": "A shift is positive where the binding energy is higher, and counts from a layer's mean line in the clean stack: N 1s from that of the electrode. A mean line is that of the layer's regular inner atoms, with their mean initial state and the mean screening of up to three of them. In the oxide they are those 3 to 5.5 Å from the metal, which screens them more than it would a thick film, and so unevenly that this zero is uncertain by a few tenths of an eV. A shift's initial-state part is that of the core's Kohn–Sham level in the ground state, and its final-state part is the rest, which comes from how the hole is screened. Each binding energy is calculated as a difference from the same line in a gas, and put on an absolute scale by the measured N 1s at 405.56 eV in NH₃ (as given in Huang, J. Chem. Theory Comput., 20, 7990, 2024). A shift uses no measured value. Bader charges are our DFT code's, in r²SCAN, without the hole. Atoms keep their numbers in the clean stack. A depth counts from the plane that divides two layers, which an interface's own atoms can lie on either side of.", "mean_lines": [{"line": "N 1s", "layer": "electrode", "inner_atoms": 13, "of_which_a_hole_counts_in_the_mean": 1, "shift_eV": "the zero", "N 1s binding energy from the Fermi level, eV": {"r²SCAN": 397.29, "LAK": 397.24, "PBEsol": 397.5}, "standard_deviation_of_their_initial_state_shifts_in_PBEsol_eV": 0.02}], "atoms_with_a_hole": [{"atom": "N70", "place": "4.3 Å into the electrode from the electrode's outer plane at interface 1", "bonds_angstrom": {"Ti102": 2.1, "Ti50": 2.105, "Ti64": 2.114, "Ti74": 2.118, "Ti73": 2.118, "Ti77": 2.12}, "bader_charge": -1.85, "N 1s shift, eV": {"r²SCAN": 0.0, "LAK": 0.0, "PBEsol": 0.0}, "parts_of_PBEsol's_shift_eV": {"initial_state": 0.0, "final_state": 0.0}, "N 1s binding energy from the Fermi level, eV": {"r²SCAN": 397.29, "LAK": 397.24, "PBEsol": 397.5}}, {"atom": "N120", "place": "in the electrode's outer plane at interface 1", "bonds_angstrom": {"Ti124": 2.066, "Ti110": 2.072, "Ti100": 2.109, "Ti128": 2.151, "Ti123": 2.196}, "bader_charge": -1.68, "N 1s shift, eV": {"r²SCAN": -0.86, "LAK": -0.88, "PBEsol": -0.81}, "parts_of_PBEsol's_shift_eV": {"initial_state": -0.73, "final_state": -0.08}, "N 1s binding energy from the Fermi level, eV": {"r²SCAN": 396.43, "LAK": 396.35, "PBEsol": 396.69}}, {"atom": "N2", "place": "in the electrode's outer plane at interface 2", "bonds_angstrom": {"Ti34": 2.092, "Al137": 2.112, "Ti12": 2.156, "Ti22": 2.182, "Ti13": 2.186, "Ti5": 2.264}, "bader_charge": -1.83, "N 1s shift, eV": {"r²SCAN": -0.71, "LAK": -0.73, "PBEsol": -0.67}, "parts_of_PBEsol's_shift_eV": {"initial_state": -0.64, "final_state": -0.03}, "N 1s binding energy from the Fermi level, eV": {"r²SCAN": 396.58, "LAK": 396.51, "PBEsol": 396.83}}, {"atom": "N30", "place": "2.2 Å into the electrode from the electrode's outer plane at interface 2", "bonds_angstrom": {"Ti34": 2.07, "Ti41": 2.079, "Ti42": 2.122, "Ti50": 2.138, "Ti64": 2.166, "Ti12": 2.416}, "bader_charge": -1.78, "N 1s shift, eV": {"r²SCAN": -0.38, "LAK": -0.4, "PBEsol": -0.35}, "parts_of_PBEsol's_shift_eV": {"initial_state": -0.25, "final_state": -0.1}, "N 1s binding energy from the Fermi level, eV": {"r²SCAN": 396.91, "LAK": 396.84, "PBEsol": 397.15}}], "agreement_of_the_functionals_on_those_shifts": {"margin": 0.1, "all methods": {"on_each_atom's_sign": {"agree": 3, "disagree": 0, "too_close_to_tell": 1}, "on_each_pair's_order": {"agree": 6, "disagree": 0}}, "LAK against r²SCAN": {"on_each_atom's_sign": {"agree": 3, "disagree": 0, "too_close_to_tell": 1}, "on_each_pair's_order": {"agree": 6, "disagree": 0}, "mean_difference": -0.015, "mean_absolute_difference_as_percent_of_the_mean_size": 3.1, "mean_absolute_difference_in_changes_between_atoms_as_percent_of_their_mean_size": 2.1}, "PBEsol against r²SCAN": {"on_each_atom's_sign": {"agree": 3, "disagree": 0, "too_close_to_tell": 1}, "on_each_pair's_order": {"agree": 6, "disagree": 0}, "mean_difference": 0.03, "mean_absolute_difference_as_percent_of_the_mean_size": 6.2, "mean_absolute_difference_in_changes_between_atoms_as_percent_of_their_mean_size": 5.5}}, "PBEsol's initial-state shifts of all the N atoms, with no hole": [{"layer": "electrode", "bonded_to": "five Ti and one Al", "atoms": 4, "mean_eV": -0.69, "range_eV": [-0.74, -0.64]}, {"layer": "electrode", "bonded_to": "five Ti", "atoms": 22, "mean_eV": -0.77, "range_eV": [-0.96, -0.61]}, {"layer": "electrode", "bonded_to": "six Ti", "atoms": 39, "mean_eV": -0.16, "range_eV": [-0.4, 0.05]}], "median minutes for one hole on 32 CPUs, with each functional starting from the last one's orbitals": {"PBEsol": 10.3, "r²SCAN": 9.7, "LAK": 6.1}, "run_times": ["single points of the ground state in VASP, in PBEsol, then r²SCAN, then LAK (312 atoms): 1,322 s on 32 vCPUs (AMD EPYC).", "single points with a core hole in VASP, in PBEsol, then r²SCAN, then LAK, 4 runs (312 atoms): 848 to 1,870 s each on 32 vCPUs (AMD EPYC, Intel Xeon)."]}